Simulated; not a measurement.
{"material": "amorphous Si₆₇C₃₃ at 2.352 g/cm³", "family": "covalent amorphous films", "design": {"base": "Si", "second": "C", "second_percent": 33, "third": null, "third_percent": 0, "fourth": null, "fourth_percent": 0, "packing": 95}, "nominal_atomic_percent": {"C": 33.0, "Si": 67.0}, "method": "One cell of this glass, which learned potentials quenched from the melt and DFT then relaxed. One cell's values scatter about the glass's. Springs hindered gas molecules from forming while it was hot, and where there is Si they also hinder any O from bonding to C or H. The density is an input. So fast a quench leaves far more dangling bonds than a real film has, and the composition may really crystallise or unmix. VASP then calculated the cells in r²SCAN+rVV10 at one k-point, without spin. A cell counts as relaxed if no force is over 0.15 eV/Å. A learned potential proposes how the ions follow a strain or a field, and directions in which it slides are pinned. That can leave one cell's modulus a fifth too high. The moduli are Voigt's averages, an upper bound. Neighbours are counted within 0.4 Å of the sum of their covalent radii but not across four-membered rings, and their means are over the atoms other than hydrogen. The mean bond length averages each kind of bond's median, and leaves out bonds to hydrogen. The formation energy is from the elements' crystals and molecules, whose runs had their own cutoff and k-meshes, with no correction. The electrons' responses are plain r²SCAN's. The spectrum is of independent electrons on a finer mesh, with the empty bands raised by HSE06's shift. The index is at 633 nm, from ε∞ in a finite field, with that spectrum's dispersion. A defect's absorption can pull a cell's index below √ε∞.", "check_against_measurements": {"summary": "Against measurements on deposited films, at their measured densities, this method's mean error, and its root-mean-square error in a change, were: Young's modulus 15% high and 31% (9 cases, and 4 with no value); index 31% high and 76% (10 cases, and 7 with no value); dielectric constant κ 4% low and 23% (13 cases, and 1 with no value). Over amorphous materials of all sorts, they were 1% high and 2% for 50 bond lengths, and 1% high and 13% for 53 coordination numbers. The index did no better than predicting no change. No formation energy or thermal conductivity was compared.", "properties": {"Young's modulus": {"bar": "missed, with an error in a change of 31%, against a bar of 22% and 143% for predicting no change", "least_change_taken_as_resolved": "37%"}, "dielectric constant κ": {"bar": "missed, with an error in a change of 23%, against a bar of 15% and 40% for predicting no change", "least_change_taken_as_resolved": "27%"}, "mean bond length": {"bar": "missed, with an error in a change of 2.7% among films, against a bar of 2% and 22% for predicting no change", "least_change_taken_as_resolved": "4%"}, "mean coordination number": {"bar": "missed, with an error in a change of 13% (15% among films), against a bar of 10% and 69% for predicting no change", "least_change_taken_as_resolved": "17%"}}, "failed": {"refractive index": "an error in a change of 76%, against a bar of 3.5% and 18% for predicting no change"}}, "atoms_in_the_cell": {"C": 33, "Si": 67}, "density_g_per_cm3": 2.352, "youngs_modulus_gpa": 157.693, "mean_coordination": 3.86, "mean_bond_length_angstrom": 2.093, "formation_energy_ev_per_atom": 0.302, "pressure_gpa": -7.807, "bulk_modulus_gpa": 71.902, "shear_modulus_gpa": 69.501, "hse06_gap_between_levels_at_gamma_ev": 0.599, "failures": ["It gave no response to a field. The electrons didn't reach self-consistency."], "structure_from_the_learned_potential": {"cubic_cell_side_angstrom": 11.716, "positions_angstrom": {"C": [[7.164, 4.289, 2.621], [2.808, 4.742, 5.279], [4.787, 1.95, 1.618], [2.149, 7.583, 0.415], [1.242, 0.046, 10.407], [6.424, 11.149, 0.405], [7.459, 1.227, 2.739], [4.47, 2.065, 4.543], [11.623, 9.6, 7.731], [2.045, 9.509, 2.852], [5.768, 9.486, 9.751], [11.446, 5.014, 5.537], [7.172, 2.25, 11.392], [1.086, 6.542, 3.351], [11.033, 7.929, 10.642], [8.924, 9.573, 9.214], [9.519, 2.786, 4.328], [2.922, 9.927, 8.378], [11.112, 8.216, 1.982], [0.427, 3.447, 3.162], [11.351, 4.907, 10.035], [5.009, 9.638, 6.764], [1.498, 7.677, 5.968], [4.836, 8.358, 0.994], [3.934, 7.68, 4.655], [2.462, 3.701, 0.71], [9.745, 3.065, 1.292], [9.71, 5.645, 3.108], [8.599, 5.564, 11.682], [11.642, 5.476, 0.868], [3.324, 10.421, 11.591], [1.689, 7.132, 8.867], [10.473, 6.862, 7.789]], "Si": [[6.449, 7.979, 2.033], [0.226, 9.872, 2.285], [1.553, 2.528, 1.964], [11.287, 2.138, 0.504], [1.206, 0.59, 5.353], [10.653, 11.293, 3.685], [3.583, 1.383, 2.98], [0.307, 3.994, 7.082], [10.867, 7.104, 3.509], [4.139, 11.206, 7.503], [1.251, 8.016, 10.505], [9.425, 0.62, 7.027], [2.581, 3.576, 6.755], [11.319, 10.952, 6.539], [3.104, 6.548, 6.002], [9.745, 4.627, 4.76], [6.358, 1.279, 4.422], [6.747, 9.246, 6.101], [11.218, 1.95, 4.042], [5.11, 9.901, 11.498], [8.495, 2.774, 2.713], [10.507, 6.106, 11.234], [5.6, 3.769, 1.611], [2.565, 0.403, 11.501], [2.709, 10.977, 3.893], [7.36, 0.433, 10.709], [4.299, 9.528, 5.051], [3.549, 6.628, 8.433], [3.924, 6.773, 0.435], [1.131, 4.864, 4.275], [6.124, 11.204, 8.92], [3.012, 9.096, 1.216], [2.094, 7.946, 4.106], [3.736, 2.4, 0.128], [2.077, 10.181, 10.054], [1.53, 8.71, 7.603], [0.813, 6.908, 1.554], [3.401, 1.448, 6.079], [8.076, 10.492, 7.784], [8.084, 5.837, 1.874], [5.656, 3.444, 10.991], [8.892, 5.699, 8.191], [10.785, 2.107, 8.289], [0.257, 5.849, 8.56], [8.332, 11.226, 2.937], [6.377, 1.116, 1.231], [3.59, 4.852, 1.856], [4.207, 4.023, 4.239], [11.36, 6.893, 5.995], [7.546, 6.379, 10.219], [5.156, 5.687, 10.177], [7.911, 4.602, 6.222], [7.682, 9.84, 1.027], [9.492, 10.9, 10.518], [8.271, 2.236, 5.672], [4.493, 8.838, 8.42], [10.804, 4.424, 2.111], [0.723, 4.148, 11.531], [10.462, 8.541, 8.768], [8.693, 3.54, 11.492], [6.386, 5.006, 4.339], [10.605, 9.141, 0.354], [7.513, 8.761, 10.238], [11.327, 0.773, 10.239], [5.805, 7.392, 4.291], [6.453, 10.633, 4.29], [9.868, 3.867, 9.447]]}}, "structure_relaxed_by_dft": {"cubic_cell_side_angstrom": 11.716, "positions_angstrom": {"C": [[7.162, 4.27, 2.629], [2.775, 4.765, 5.304], [4.77, 1.953, 1.614], [2.152, 7.576, 0.417], [1.264, 0.056, 10.363], [6.393, 11.15, 0.416], [7.45, 1.227, 2.73], [4.464, 2.096, 4.53], [11.648, 9.581, 7.803], [2.066, 9.519, 2.845], [5.782, 9.475, 9.752], [11.418, 5.026, 5.55], [7.181, 2.24, 11.397], [1.062, 6.572, 3.368], [11.044, 7.903, 10.639], [8.924, 9.557, 9.25], [9.506, 2.789, 4.327], [2.935, 9.905, 8.391], [11.092, 8.243, 1.988], [0.428, 3.481, 3.166], [11.355, 4.892, 10.048], [5.021, 9.62, 6.775], [1.496, 7.692, 5.97], [4.846, 8.355, 0.99], [3.94, 7.673, 4.672], [2.466, 3.711, 0.715], [9.76, 3.071, 1.294], [9.692, 5.664, 3.123], [8.584, 5.553, 11.692], [11.638, 5.487, 0.882], [3.317, 10.42, 11.571], [1.711, 7.1, 8.869], [10.471, 6.853, 7.806]], "Si": [[6.471, 7.977, 2.039], [0.286, 9.877, 2.191], [1.549, 2.547, 1.959], [11.305, 2.139, 0.518], [1.087, 0.52, 5.281], [10.703, 11.44, 3.388], [3.579, 1.385, 2.975], [0.281, 3.968, 7.079], [10.842, 7.139, 3.528], [4.141, 11.18, 7.52], [1.259, 7.987, 10.502], [9.42, 0.586, 7.018], [2.53, 3.545, 6.757], [11.362, 10.951, 6.664], [3.097, 6.549, 6.019], [9.723, 4.639, 4.76], [6.346, 1.291, 4.4], [6.783, 9.282, 6.127], [11.211, 1.989, 4.01], [5.102, 9.893, 11.485], [8.49, 2.77, 2.705], [10.51, 6.103, 11.244], [5.596, 3.78, 1.596], [2.609, 0.413, 11.423], [2.725, 10.974, 3.879], [7.357, 0.42, 10.716], [4.299, 9.521, 5.067], [3.577, 6.614, 8.445], [3.929, 6.766, 0.452], [1.111, 4.891, 4.284], [6.132, 11.203, 8.928], [3.016, 9.104, 1.201], [2.087, 7.954, 4.116], [3.732, 2.419, 0.099], [2.065, 10.152, 10.056], [1.557, 8.678, 7.625], [0.806, 6.919, 1.569], [3.415, 1.489, 6.077], [8.078, 10.491, 7.821], [8.074, 5.837, 1.89], [5.657, 3.421, 10.973], [8.885, 5.682, 8.203], [10.749, 2.097, 8.285], [0.262, 5.827, 8.568], [8.32, 11.21, 2.873], [6.352, 1.117, 1.232], [3.595, 4.86, 1.885], [4.172, 4.07, 4.241], [11.335, 6.912, 6.002], [7.549, 6.387, 10.233], [5.164, 5.676, 10.19], [7.906, 4.57, 6.24], [7.658, 9.814, 0.981], [9.514, 10.885, 10.561], [8.261, 2.206, 5.66], [4.511, 8.814, 8.435], [10.78, 4.456, 2.12], [0.719, 4.164, 11.552], [10.46, 8.514, 8.807], [8.697, 3.541, 11.493], [6.38, 5.008, 4.357], [10.732, 9.188, 0.307], [7.513, 8.754, 10.288], [11.331, 0.766, 10.23], [5.82, 7.384, 4.267], [6.456, 10.623, 4.3], [9.863, 3.856, 9.455]]}}, "run_times": ["melt and quenches on learned NEPs in LAMMPS, and an anneal on PET-MAD-S 1.6, 6 runs (100 atoms): 2,141 to 3,274 s each on 4 vCPUs (AMD EPYC, Intel Xeon).", "r²SCAN+rVV10 relaxation in VASP, 6 runs (100 atoms): 414 to 1,191 s each on 16 vCPUs (AMD EPYC, Intel Xeon).", "r²SCAN response to a field in VASP, 2 runs (100 atoms): 1,228 to 1,885 s each on 16 vCPUs (AMD EPYC).", "r²SCAN+rVV10 force constants in VASP, 2 runs (100 atoms): 421 to 854 s each on 16 vCPUs (AMD EPYC).", "r²SCAN+rVV10 elastic constants in VASP, 6 runs (100 atoms): 749 to 1,511 s each on 16 vCPUs (AMD EPYC).", "HSE06 levels in VASP, 4 runs (100 atoms): 91 to 454 s each on 16 vCPUs (AMD EPYC).", "r²SCAN optical spectrum in VASP, 4 runs (100 atoms): 462 to 903 s each on 16 vCPUs (AMD EPYC, Intel Xeon).", "r²SCAN response to a field in VASP, with no result, 2 runs: 62 to 4,190 s each on 16 vCPUs (AMD EPYC)."]}